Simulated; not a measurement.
{"formula": "La4Ag", "space_group": "I4/mmm", "property": "magnetic ground state among collinear orders", "method": {"name": "r²SCAN", "program": "dft", "known_error": "On metals with no moment on V to Ni or in an f shell in our tests, it told rightly whether a magnet has a net moment or is an antiferromagnet in 4 of 7, gave moments to 7 of 18 that have no magnetic order, and made weak magnets' moments several times too large. Its competing phases and elements may have used any of our builds. Put on one zero, their energies agreed within 0.13 meV per atom in nine of ten, but about one magnetic run in fifty ended in another state."}, "notes": ["The moments are spins alone, and a site's is that within a sphere whose radius is about 0.4 of its atom's shortest bond.", "A label such as La1 counts that element's sites, in the structure's order.", "The polarisation is averaged over about 0.1 eV.", "r²SCAN can give a metal moments that are too large, or that the real one lacks, and can choose the wrong order."], "caution": "Some of these results are doubtful; see the notes after them.", "values": {"magnetic_order": "ferromagnetic", "kind_of_order_is_decided_in_this_method": true, "net_moment_μB_per_formula_unit": 1.1, "magnetisation_T": 0.074, "site_moments_μB": {"La1": -0.07, "La2": 0.31, "Ag": -0.04}, "spin_polarisation_at_fermi_level_percent": 5, "list_of_orders": [{"order": "parallel spins", "energy_meV_per_magnetic_atom": 0}, {"order": "spins opposed in 1/5 of the La2–La2 pairs at 3.82 Å", "energy_meV_per_magnetic_atom": 51}, {"order": "spins opposed in 2/5 of the La2–La2 pairs at 3.82 Å", "energy_meV_per_magnetic_atom": 52}, {"order": "spins opposed in all of the La1–La1 pairs at 3.75 Å and none of the La2–La2 pairs at 3.82 Å", "energy_meV_per_magnetic_atom": 103}]}, "structure": {"cell": {"a": 3.82, "c": 23.528}, "sites": [["La", "4e", 0, 0, 0.1947], ["La", "4e", 0, 0, 0.419], ["Ag", "2a", 0, 0, 0]], "relaxed_in": "r²SCAN", "starting_structure": "a calculated one from the Alexandria database"}, "ground_state": {"method": "r²SCAN", "program": "dft", "energy_above_hull_meV_per_atom": 0}, "notes_on_the_results": {"notes": ["By their coarse meshes of k-points, the list's energies can be several meV off.", "This is the lowest state found from nine collinear starts. The list's distances and energies, per magnetic atom, are from rougher runs with fewer k-points, on the structure relaxed from parallel spins. With the two compared states relaxed and with the full k-points, the best other state lies 43 meV per magnetic atom higher. The list leaves out further states, from +119 up. The atoms that count as magnetic here are half of the La."]}}